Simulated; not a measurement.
{"formula": "Bi3InMo2O12", "space_group": "C2/c", "property": "point defect", "of": {"defect": "interstitial H"}, "method": {"name": "HSE06 supercell at one k-point, with the atoms held where r²SCAN left them after a search in PBEsol, and corrected for its size", "program": "VASP 6.6.1, with our DFT code for the band gap and the permittivities, and pydefect 0.10.1 for the correction"}, "notes": ["Charges from +1 to −1 were calculated, in a supercell of 72 atoms whose images lie 10.6 Å apart. There, at one mean-value k-point, away from Γ, VASP relaxed eleven defect structures with PBEsol, and then, with r²SCAN, the best at each charge that the defect held. A relaxation stops, often at its first step in the second functional, once it is predicted to gain under 4 meV more in the first or 8 meV in the second, and that gain is counted. One that runs out of steps may have up to 50 meV left. The size correction (after Kumagai and Oba) uses a static permittivity of 21 to 27 by axis.", "Only its likeliest places were calculated, so a lower one may have been missed. Only the nearest neighbours are listed, so longer bonds may be left out.", "The remaining notes are on the crystal's structure and ground state.", "With spin–orbit coupling a gap in r²SCAN is usually too narrow, so it needn't be nearer the real one than the gap without."], "caution": "Some of these results are doubtful; see the notes after them.", "structure": {"cell": {"a": 17.058, "b": 11.62, "c": 5.37, "beta": 104.87}, "sites": [["Bi", "4e", 0, 0.1601, 0.25], ["Bi", "8f", 0.1563, 0.3822, 0.4352], ["In", "4e", 0, 0.5937, 0.25], ["Mo", "8f", 0.1683, 0.1276, 0.9274], ["O", "8f", 0.0516, 0.2921, 0.5255], ["O", "8f", 0.0854, 0.477, 0.0869], ["O", "8f", 0.0957, 0.0428, 0.7197], ["O", "8f", 0.1159, 0.2146, 0.118], ["O", "8f", 0.2163, 0.2126, 0.7381], ["O", "8f", 0.2466, 0.045, 0.1326]], "relaxed_in": "r²SCAN", "starting_structure": "a guess, made by putting other elements into another crystal's structure, and relaxing or resizing it with learned potentials"}, "values": {"host_band_gap_eV": 3.96, "stable_charges": [1, 0, -1], "transition_levels": [{"charges": "+1/0", "above_valence_band_eV": 3.28, "below_conduction_band_eV": 0.68}, {"charges": "0/-1", "above_valence_band_eV": 3.7, "below_conduction_band_eV": 0.26}]}, "ground_state": {"method": "r²SCAN", "program": "our DFT code", "energy_above_hull_meV_per_atom": 0, "magnetic_order": "none"}, "notes_on_the_results": {"notes": ["VASP then ran HSE06 on three of the defect's structures and on the perfect cell, with the atoms held. Those are the states that were stable in r²SCAN or might become so, and the hybrid hasn't tested any other charge. The valence-band top is the perfect cell's highest level, moved by r²SCAN's step from its k-point to the true top, and the gap of 4.0 eV is HSE06's by our DFT code. These values leave out spin–orbit coupling, which narrows the ground state's gap by 0.15 eV.", "As the Fermi level rises through the gap, the defect's charge goes from +1 to 0, then −1. (+1/0) lies 3.28 eV above the valence-band top and 0.68 eV below the conduction-band bottom. (0/−1) lies 3.70 eV above the valence-band top and 0.26 eV below the conduction-band bottom.", "Counting from the valence-band top, the study from r²SCAN's energies, in the same gap, has (+1/0) at 3.00 eV; (0/−1) unsettled at 3.76 eV. That study's energy at a charge of 0 isn't plain r²SCAN's, whose self-interaction tends to spread a carrier. The trapped electron's energy is taken from its orbital, as calculated in the same structure without that carrier.", "At a charge of +1, it has 1 O at 0.97 Å. At a charge of 0, with one unpaired electron and 81% of the atoms' spin on one Mo, it has 1 O at 0.97 Å. At a charge of −1, it has 1 Mo at 1.75 Å.", "At a charge of −1, HSE06 leaves a force of 0.8 eV/Å, net of any in the perfect cell, on an atom, so that state might gain up to some tenths of an eV by relaxing. With self-interaction taken out, the study in r²SCAN traps an electron 0.96 eV from the conduction-band bottom, at a charge of 0. Methods can differ by half an eV or more on such a carrier, even on one structure.", "In the study in r²SCAN, the last electron at a charge of −1 is bound hardly more deeply, if at all, than one that traps itself in the perfect crystal, which gains 0.58 eV with its self-interaction avoided. So it may belong or pass to the host, and that charge may not be stable. In such a compound of Bi and Mo, HSE06's gap may be too wide as well as too narrow, and the levels' depths err with it.", "The remaining notes are on the crystal's structure and ground state.", "The ground state's band edges weren't searched for again with spin–orbit coupling, so its gap with that may be too wide.", "Without spin–orbit coupling, a wide gap in r²SCAN of an oxide of Bi is typically within about 10% of the measured edge of absorption."], "on_the_method": {"known_error": "This sort of defect wasn't checked systematically, but donors' levels deeper than 0.1 eV were 0.3 eV from measured ones on average, and anion vacancies' 0.5 eV."}}, "run_times": {"this_property": ["Our DFT code, r²SCAN single point (36 atoms, 24 k-points): 15 s on 4 vCPUs (AMD EPYC).", "Our DFT code, r²SCAN single point (36 atoms, 105 k-points): 13 s on 16 vCPUs (AMD EPYC).", "Our DFT code, HSE06 single point with band energies (36 atoms, 12 k-points, bands at 4 k-points): 4.5 min on 16 vCPUs (Intel Xeon).", "Our DFT code, r²SCAN single point with band energies (36 atoms, 45 k-points, bands at 4 k-points): 21 s on 16 vCPUs (Intel Xeon).", "Our DFT code, r²SCAN DFPT Γ-point phonons, permittivity and Born charges with their ground state (36 atoms, 24 k-points, further k-points of its own for the field's response): 4.0 min on 16 vCPUs (Intel Xeon).", "pydefect, finite-size charge corrections, 20 runs: 2 to 3 s each on 4 vCPUs, summing to 45 s.", "Its runs, timed or not, include those on the perfect crystal, and the semilocal search for the defect's structures."]}}